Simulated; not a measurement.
{"formula": "MgMoF5", "space_group": "C2/c", "property": "magnetic ordering temperature, exchange couplings and magnons", "method": {"name": "r²SCAN+U (U = 2.7 eV on Mo) fit to collinear orders' energies, with a classical Monte Carlo", "program": "The DFT code and UppASD 6.0.2", "known_error": "On oxides and fluorides with a U it was mostly too low, and came within a quarter of the measured ordering temperature for 7 of 9 in our first test but only 1 of 11 in a second, where it gave 0.1 to 2 times the measured one, and it was far too high for a ferromagnetic iodide."}, "notes": ["These values belong to the calculated collinear order, which may well not be the real one, and another order would have others.", "The couplings are from the energies of collinear orders, with the relaxed crystal held. 16 runs were made, in cells of up to 28 atoms. The k-meshes have 30 to 63 points.", "The model leaves out anisotropy, which can hold a collinear order against a small gain.", "The Curie–Weiss temperature is much rougher than an ordering temperature, and can have the wrong sign where couplings compete.", "A coupling's neighbours are the number of such pairs that an atom of its first site has, on average.", "With the same couplings, quantum spins S would have mean-field and Curie–Weiss temperatures (S + 1)/S times as large as these classical ones.", "With a U the couplings and magnons may still be too strong. Classical spins order too low, which can hide that in the temperature.", "The remaining notes are on the crystal's structure and ground state.", "The gap in r²SCAN+U may be too narrow, but a U on Mo or W can also open a gap in a crystal that is really a metal.", "r²SCAN+U can choose the wrong magnetic order, or give one to a crystal that really has none."], "caution": "Some of these results are doubtful; see the notes after them.", "values": {"neel_temperature_K": null, "mean_field_temperature_K": null, "curie_weiss_temperature_K": -9.5, "model_keeps_the_order": false, "magnon_bandwidth_meV": null, "mean_spins_with_what_they_induce_μB": {"Mo": 3.0}, "chief_couplings": [{"pair": "Mo–Mo", "distance_Å": 3.77, "neighbours": 2, "spins": "opposed", "J_meV": -1.48}, {"pair": "Mo–Mo", "distance_Å": 5.38, "neighbours": 2, "spins": "parallel", "J_meV": 0.06}, {"pair": "Mo–Mo", "distance_Å": 5.38, "neighbours": 2, "spins": "parallel", "J_meV": 0.01}, {"pair": "Mo–Mo", "distance_Å": 5.41, "neighbours": 4, "spins": "opposed", "J_meV": 0.06}, {"pair": "Mo–Mo", "distance_Å": 6.4, "neighbours": 2, "spins": "parallel", "J_meV": 0.05}, {"pair": "Mo–Mo", "distance_Å": 7.43, "neighbours": 4, "spins": "opposed", "J_meV": 0.0}, {"pair": "Mo–Mo", "distance_Å": 7.53, "neighbours": 2, "spins": "parallel", "J_meV": 0.01}]}, "structure": {"cell": {"a": 8.637, "b": 6.405, "c": 7.533, "beta": 115.15}, "sites": [["Mg", "4e", 0, 0.4783, 0.25], ["Mo", "4a", 0, 0, 0], ["F", "4e", 0, 0.1427, 0.25], ["F", "8f", 0.0198, 0.3112, 0.9488], ["F", "8f", 0.243, 0.4543, 0.3557]], "relaxed_in": "r²SCAN+U (U = 2.7 eV on Mo)", "starting_structure": "a calculated one from the Alexandria database"}, "ground_state": {"method": "r²SCAN+U", "program": "dft", "energy_above_hull_meV_per_atom": 69, "magnetic_order": "antiferromagnetic"}, "notes_on_the_results": {"notes": ["They are fitted to E = −Σ J e·e over pairs of unit vectors, so a positive J favours parallel spins. There are 7 couplings, out to 7.5 Å, which take in those of longer bonds. The fit has no separate term for one bond within that reach, at 7.54 Å, so its coupling is either missing or taken in by others. The fit misses the energies by 0.00 meV per spin, where those energies span 3.2 meV per spin. One of the orders lies 0.08 meV per spin below the calculated order.", "All of one atom's couplings add up to: Mo +2.99 meV. In such a sum each counts as positive where it favours this order. In the model, parallel spins lie 2.7 meV per spin above this order, with the structure held.", "Cooled in UppASD, the model ends in another collinear order, 0.08 meV per spin below this order. That gain is 4.8% of the cooled state's energy. In that state the Mo–Mo pairs at 5.38 Å that are parallel in this order have a mean cosine of −1.00, and the Mo–Mo pairs at 5.41 Å that are opposed in this order have a mean cosine of +1.00.", "In a classical Monte Carlo (UppASD) the cooled state orders at 3.8 K, against 12 K in mean field. Since that state isn't the collinear order that was calculated, neither of its temperatures is given as a value.", "The remaining notes are on the crystal's structure and ground state.", "In rougher runs, whose k-points may differ, another magnetic order lies only 2.4 meV per Mo above the one that is given, and has a gap in r²SCAN+U that is about 0.3 eV narrower."]}, "run_times": {"this_property": ["r²SCAN+U single point, 15 runs (spin-polarised): from 8 s (14 atoms, 63 k-points) to 17 s (28 atoms, 30 k-points) on 16 vCPUs (AMD EPYC), summing to 2.8 min.", "r²SCAN+U single point (14 atoms, 63 k-points, spin-polarised): 15 s on 4 vCPUs (AMD EPYC).", "UppASD, classical Heisenberg Monte Carlo temperature scan with the model's ground state (2 spins and 18 couplings per cell, supercells of some thousands of spins): 24 s on 16 vCPUs (AMD EPYC).", "Together these used 52 vCPU-minutes."]}}